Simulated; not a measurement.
{"formula": "C10H6Cl6HgN2", "space_group": "P-4b2", "property": "effective masses", "method": {"name": "r²SCAN+rVV10 without spin–orbit coupling or phonons, as the bare bands' conductivity masses, averaged over each edge's carriers at 300 K", "program": "The DFT code and BoltzTraP2 26.3.1", "known_error": "We have no test on bands as narrow as its holes', whose masses depend strongly on the functional, and whose real carriers often hop as small polarons, while in our tests the electrons' masses of 12 semiconductors were 8% off HSE06's."}, "notes": ["A carrier's mass is the harmonic mean over directions.", "The distance to the next band is the least at one k-point, among the states within 0.1 eV of the edge.", "A density-of-states mass gives the effective density of states at 300 K, and can lie under the conductivity mass where a band isn't parabolic.", "Spin–orbit coupling on its heavy atoms can change the masses markedly.", "Spin–orbit coupling splits a degenerate valence top, and can make the holes' density-of-states mass lighter.", "The remaining notes are on the crystal's structure and ground state.", "The gap in r²SCAN+rVV10 is typically 20 to 30% too narrow, by our tests."], "values": {"electron_mass_mₑ": 2.2, "electron_masses_by_direction_mₑ": {"in the ab plane": 2.1, "along c": 2.5}, "electron_density_of_states_mass_mₑ": 2.0, "effective_density_of_conduction_states_at_300_K_per_cm3": 7e+19, "conduction_bottom_at": "Z", "distance_to_the_next_conduction_band_eV": 0.03, "hole_mass_mₑ": 4.8, "hole_masses_by_direction_mₑ": {"in the ab plane": 47, "along c": 1.7}, "hole_density_of_states_mass_mₑ": 8.7, "effective_density_of_valence_states_at_300_K_per_cm3": 6.4e+20, "valence_top_at": "X", "distance_to_the_next_valence_band_eV": 0.0}, "structure": {"cell": {"a": 13.996, "c": 3.772}, "sites": [["Hg", "2c", 0, 0.5, 0], ["C", "4g", 0.2403, 0.7403, 0], ["C", "8i", 0.0983, 0.292, 0.1089], ["C", "8i", 0.1673, 0.2208, 0.1125], ["N", "4g", 0.38, 0.88, 0], ["H", "4g", 0.1857, 0.6857, 0], ["H", "8i", 0.0256, 0.2792, 0.1963], ["Cl", "4h", 0.0962, 0.5962, 0.5], ["Cl", "8i", 0.1079, 0.8631, 0.7416]], "relaxed_in": "r²SCAN+rVV10", "starting_structure": "a measured one from the Crystallography Open Database"}, "ground_state": {"method": "r²SCAN+rVV10", "program": "dft", "energy_above_hull_meV_per_atom": 241, "magnetic_order": "none"}, "notes_on_the_results": {"notes": ["Two bands meet at the valence top, to within 5 meV."]}, "run_times": {"this_property": ["r²SCAN+rVV10 single point with band energies, 7 runs (50 atoms, 12 k-points): from 8 s (bands at 2 k-points) to 3.5 min (bands at 320 k-points) on 16 vCPUs (AMD EPYC), summing to 10 min.", "BoltzTraP2, band interpolation and Boltzmann transport (50 atoms, 8 bands, 269 irreducible k-points): 10 s on 4 vCPUs (AMD EPYC).", "Together these used 2.7 vCPU-hours."]}}